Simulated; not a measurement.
{"compound": "Zn2(S2CNEt2)4", "formula": "C20H40N4S8Zn2", "g_per_mol": 723.8, "ligands_with_charges_guessed_from_their_bond_lengths": {"S2CNEt2": "CCN(CC)C(=S)[S-], bound 2 by 2 S, 2 by 2 S to 2 metal atoms"}, "crystal": "The start is a measured structure (at 173 K, Tiekink, 2000, Zeitschrift f\\\"ur Kristallographie - New Crystal Structures 215 445; COD 8101293). As it's used here, it's in P2_1/c and is made of molecules, with 2 C20H40N4S8Zn2 in a primitive cell.", "method": "Plane-wave PAW DFT in VASP 6.6.1, at 520 eV, without spin–orbit coupling. rev-vdW-DF2 relaxed the crystal, with its cell and in its starting symmetry unless a mode at Γ proved clearly unstable, and the free molecule. r²SCAN-D4, r²SCAN+rVV10 and, in all but the dearest crystals, PBE0-D4 are single points on those structures. The compound is taken to stay this crystal and to evaporate whole: melting, other crystal forms, the loss of a ligand and decomposition weren't calculated, so a value doesn't show that it can be sublimed. Each molecule is in a cube that keeps it over 9 Å from its images, with a dipole correction. The crystal's k-mesh is 2×2×1 for its energies, in a primitive cell of 9.5×10.7×15.6 Å, and repeats over at least 10.5 Å for its relaxation. PBE0's exact exchange is cut off at 7 Å in both phases. No other size of molecule was tried in the vapour. Every method shares rev-vdW-DF2's harmonic vibrations. The crystal has no thermal expansion or disorder, which overstates the entropy of sublimation and the pressure. The gas is ideal, with one conformer and any mirror image. Above its melting point the real pressure is the liquid's, which is lower. The vibrations come from finite differences, of 0.007 Å in the gas and 0.015 Å in the crystal, in a cell of 296 atoms at one k-point, with Phonopy and no dipole–dipole correction. Imaginary modes count as real, and none as under 8 cm⁻¹. By our own approximation, each group that can turn has a weak further spring, so that its entropy tends to a free rotor's and doesn't grow without limit.", "known_errors": ["In a check against measurements, rev-vdW-DF2 met our marks for enthalpies and temperatures, but missed our mark for changes between like compounds. They're mostly halides, carbonyls, cyclopentadienyls and β-diketonates, with no amide or alkoxide. Some vibrations, single points and gases' shapes were redone after its first scores.", "On 69 measured crystals the enthalpy's mean error was 13% in rev-vdW-DF2, 13% in r²SCAN-D4, 19% in r²SCAN+rVV10 and 11% in PBE0-D4, with biases of +8%, +3%, +17% and +3%. Part of that is the measurements', as two of one compound differ by 13% on average, in the 39 that have several. In rev-vdW-DF2 the change between 92 like pairs was off by 14 kJ/mol (81% of its mean size), with the right sign in 40 of the 53 changes of 10 kJ/mol or more.", "On 29, the kelvins at which a measured pressure is reached were off by 8%, 12%, 8% and 12%, in that order of methods, and the pressures by a mean 1.0, 1.6, 1.0 and 1.7 powers of ten. For the 16 metal-organics, hypothetical packings included, log10 of the calculated pressure over the measured one averaged +1.2, +1.9, +0.1 and +2.4, and 9 M(acac)3's entropies of sublimation were 12 to 20% too high, which r²SCAN+rVV10's high enthalpies offset.", "Hypothetical packings were off by 24% in 25 enthalpies and 15% in 6 temperatures, in rev-vdW-DF2. The worst temperature, ZrBr4's, was off by -44%.", "A second DFT program, our DFT code, repeated 44 early crystals' static energies on the same structures. It differed by a mean 1.5% in r²SCAN+rVV10, but was always lower in rev-vdW-DF2: by 4 to 7% for compounds with carbon, and by up to 18% for halides.", "In small crystals, 680 eV (six tested) or finer grids (five) moved the static energies by 0.6% at most. Another 3 Å on the least vacuum and the mesh's least repeat (eleven) moved them by up to 0.3%, or 2% in SbI3. A larger cell for the vibrations moved six crystals' entropies by up to 1.6%, and their lowest optical modes by up to 7%, but in 39 whose first cell had forces of over 0.04 eV/Å it moved the entropy by up to 6%, and in 17 of those a low mode by 10 to 58%. ", "For a random 30 early molecules of over 35 atoms, a longer search of the gas's shapes, from another seed, gained at most 0.6 kJ/mol (0.3% of the static energy). "], "spin": {"net_unpaired_electrons": "0", "about": "No other spin of the crystal's own molecule was calculated. The monomer's spin was chosen separately."}, "sublimation": [{"change": "Zn2(S2CNEt2)4, crystal → Zn2(S2CNEt2)4, gas", "static_energy_kJ_per_mol": {"rev-vdW-DF2": 255.7, "r²SCAN-D4": 227.5, "r²SCAN+rVV10": 259.1, "PBE0-D4": 224.5, "range": "34.6 kJ/mol, 14% of their mean size"}, "enthalpy_at_298_K_kJ_per_mol": {"rev-vdW-DF2": 251.5, "r²SCAN-D4": 223.3, "r²SCAN+rVV10": 254.9, "PBE0-D4": 220.3, "range": "34.6 kJ/mol, 15% of their mean size"}, "entropy_at_298_K_and_1_bar_J_per_mol_K": 338, "zero_point_change_kJ_per_mol": -6.6}, {"change": "1/2 Zn2(S2CNEt2)4, crystal → ZnC10H20N2S4 (the monomer), gas", "static_energy_kJ_per_mol": {"rev-vdW-DF2": 159.6, "r²SCAN-D4": 145.7, "r²SCAN+rVV10": 162.9, "PBE0-D4": 147.4, "range": "17.2 kJ/mol, 11% of their mean size"}, "enthalpy_at_298_K_kJ_per_mol": {"rev-vdW-DF2": 155.8, "r²SCAN-D4": 141.9, "r²SCAN+rVV10": 159.1, "PBE0-D4": 143.6, "range": "17.2 kJ/mol, 11% of their mean size"}, "entropy_at_298_K_and_1_bar_J_per_mol_K": 257, "zero_point_change_kJ_per_mol": -3.7}], "vapour_pressure_over_the_crystal": {"°C": [25, 175, 225, 275], "log10_Pa": {"r²SCAN-D4": [-6.4, 1.8, 4.8], "r²SCAN+rVV10": [-9.4, 1.7, 3.1], "PBE0-D4": [-6.7, 1.6, 3.3, 4.6]}, "K_at_which_it_is_133_Pa_(1_Torr)": {"rev-vdW-DF2": 502, "r²SCAN-D4": 456, "r²SCAN+rVV10": 513, "PBE0-D4": 462, "range": "57 K, 12% of their mean size"}, "share_of_the_molecules_there": {"Zn2(S2CNEt2)4": {"rev-vdW-DF2": 1.9e-06, "r²SCAN-D4": 8.1e-06, "r²SCAN+rVV10": 3e-06, "PBE0-D4": 3.5e-05}, "ZnC10H20N2S4 (the monomer)": {"rev-vdW-DF2": 1.0, "r²SCAN-D4": 1.0, "r²SCAN+rVV10": 1.0, "PBE0-D4": 1.0}}}, "parts_of_the_first_static_energy_kJ_per_mol": {"parting_the_rigid_molecules_in_rev-vdW-DF2": 268.8, "their_relaxing_in_the_gas_in_rev-vdW-DF2": -13.1, "the_D4_term_of_r²SCAN-D4": 131.6, "the_D4_term_of_PBE0-D4": 219.9}, "in_rev-vdW-DF2": {"mean_bonds_Å": {"measured": {"Zn–S": 2.379}, "relaxed_crystal": {"Zn–S": 2.38}, "gas": {"Zn–S": 2.38}}, "crystal": {"density_g_per_cm3": 1.554, "short_contacts_between_molecules_Å": {"C···H": 2.59, "S···H": 2.83, "C···C": 3.41, "Zn···C": 3.99}, "lowest_optical_modes_at_Γ_cm-1": "25 32 36 37 39 40 41 42 42 44 50 50", "space_group": "P2_1/c", "hall_symbol": "-P 2ybc", "cell_Å_and_degrees": [9.53, 10.66, 16.353, 90.0, 111.405, 90.0], "fractional_sites": "Zn 0.6764 0.4266 0.5529; S 0.7125 0.4297 0.7030; S 0.8509 0.2525 0.6144; S 0.4464 0.3232 0.4698; S 0.7551 0.5430 0.4566; N 0.8802 0.2313 0.7830; N 0.3627 0.2310 0.5981; C 0.8208 0.2967 0.7083; C 0.3546 0.3274 0.5445; C 0.8631 0.0037 0.7536; C 0.9885 0.3492 0.9227; C 0.3821 0.2684 0.7515; C 0.3620 0.0128 0.5451; C 0.9676 0.1159 0.7871; C 0.8591 0.2672 0.8646; C 0.2809 0.2292 0.6590; C 0.4552 0.1185 0.6022; H 0.7883 0.9944 0.7910; H 0.7943 0.0150 0.6835; H 0.9292 0.9168 0.7625; H 0.9910 0.4398 0.8907; H 0.0975 0.3018 0.9364; H 0.9758 0.3672 0.9861; H 0.4289 0.3628 0.7511; H 0.4769 0.2026 0.7798; H 0.3169 0.2685 0.7948; H 0.2623 0.9917 0.5616; H 0.3226 0.0383 0.4750; H 0.4299 0.9265 0.5549; H 0.0397 0.1299 0.7485; H 0.0418 0.1024 0.8562; H 0.7502 0.3157 0.8472; H 0.8526 0.1795 0.8988; H 0.2399 0.1325 0.6597; H 0.1817 0.2904 0.6329; H 0.5019 0.0895 0.6718; H 0.5497 0.1452 0.5826"}, "gas": {"Zn2(S2CNEt2)4": {"search": "The learned potential OrbMol-v2 relaxed 40 shaken starts, with any groups turned, and no other isomer tried. DFT relaxed the shape that it has in the crystal's start, and the potential's lowest. The first ended lower, by 0.9 kJ/mol.", "ligand_atoms_at_bonding_distance": "Zn has 4 S (×2)", "dipole_D": 0.0, "symmetry_within_0.3_Å": {"symmetry_number": 1}, "lowest_modes_cm-1": "7 14 19 22 27 33 38 43 47 53 60 66", "structure_Å": "Zn 0.511 -1.816 -0.099; Zn -0.511 1.816 0.099; S 0.996 -2.353 -2.325; S 2.034 -3.768 0.061; S -0.996 2.353 2.325; S -2.034 3.768 -0.061; S 1.663 0.048 0.811; S -1.326 -2.144 1.288; S 1.326 2.144 -1.288; S -1.663 -0.048 -0.811; N 2.812 -4.318 -2.445; N -2.812 4.318 2.445; N 3.366 0.438 -1.231; N -3.366 -0.438 1.231; C 2.028 -3.566 -1.645; C -2.028 3.566 1.645; C 2.226 0.827 -0.642; C -2.226 -0.827 0.642; C 5.083 -4.804 -1.568; C 1.795 -5.047 -4.593; C -5.083 4.804 1.568; C -1.795 5.047 4.593; C 3.379 0.470 -3.717; C 5.245 -0.248 0.244; C -3.379 -0.470 3.717; C -5.245 0.248 -0.244; C 3.698 -5.355 -1.902; C 2.823 -4.153 -3.903; C -3.698 5.355 1.902; C -2.823 4.153 3.903; C 3.890 1.111 -2.429; C 4.167 -0.694 -0.739; C -3.890 -1.111 2.429; C -4.167 0.694 0.739; H 5.564 -4.364 -2.456; H 5.003 -4.032 -0.789; H 5.733 -5.609 -1.193; H 0.781 -4.787 -4.258; H 1.976 -6.110 -4.371; H 1.846 -4.912 -5.684; H -5.564 4.364 2.456; H -5.003 4.032 0.789; H -5.733 5.609 1.193; H -0.781 4.787 4.258; H -1.976 6.110 4.371; H -1.846 4.912 5.684; H 2.283 0.529 -3.768; H 3.667 -0.591 -3.775; H 3.802 0.993 -4.588; H 5.925 0.494 -0.204; H 4.782 0.193 1.138; H 5.845 -1.115 0.559; H -2.283 -0.529 3.768; H -3.667 0.591 3.775; H -3.802 -0.993 4.588; H -5.925 -0.494 0.204; H -4.782 -0.193 -1.138; H -5.845 1.115 -0.559; H 3.225 -5.774 -1.003; H 3.766 -6.156 -2.656; H 2.623 -3.096 -4.129; H 3.842 -4.388 -4.251; H -3.225 5.774 1.003; H -3.766 6.156 2.656; H -2.623 3.096 4.129; H -3.842 4.388 4.251; H 4.989 1.055 -2.372; H 3.604 2.171 -2.382; H 4.614 -1.174 -1.626; H 3.495 -1.423 -0.269; H -4.989 -1.055 2.372; H -3.604 -2.171 2.382; H -4.614 1.174 1.626; H -3.495 1.423 0.269"}, "ZnC10H20N2S4 (the monomer)": {"search": "The learned potential OrbMol-v2 relaxed 40 shaken starts, with its groups turned and its ligands swung about the metal. DFT relaxed the shape that it has in the crystal's start, and the potential's lowest. The first ended lower, by 0.5 kJ/mol.", "net_unpaired_electrons": 0, "ligand_atoms_at_bonding_distance": "Zn has 4 S", "dipole_D": 0.0, "symmetry_within_0.3_Å": {"symmetry_number": 2}, "lowest_modes_cm-1": "18 18 30 68 68 70 79 80 89 92 92 137", "structure_Å": "Zn 0.000 0.000 0.000; S -1.373 1.908 0.123; S -0.140 0.349 2.324; S -0.444 -1.996 -1.165; S 1.958 -0.261 -1.281; N -1.681 2.508 2.718; N 1.681 -2.508 -2.718; C -1.124 1.677 1.818; C 1.124 -1.677 -1.818; C -0.273 3.088 4.681; C -3.991 3.272 2.212; C 2.955 -1.426 -4.556; C 1.309 -4.935 -2.337; C -1.490 2.326 4.162; C -2.514 3.647 2.311; C 3.015 -2.261 -3.279; C 0.989 -3.712 -3.194; H 0.642 2.718 4.199; H -0.363 4.167 4.483; H -0.174 2.948 5.768; H -4.374 2.898 3.174; H -4.136 2.494 1.450; H -4.586 4.152 1.928; H 2.348 -1.920 -5.329; H 2.521 -0.439 -4.345; H 3.968 -1.280 -4.960; H 0.973 -4.773 -1.303; H 2.389 -5.145 -2.328; H 0.792 -5.821 -2.735; H -2.412 2.673 4.658; H -1.387 1.250 4.362; H -2.360 4.444 3.056; H -2.142 4.014 1.344; H 3.621 -1.755 -2.514; H 3.473 -3.244 -3.474; H -0.091 -3.509 -3.192; H 1.298 -3.872 -4.239"}}}, "run_times": ["r²SCAN single point on a molecule, to choose its spin, in VASP (74 atoms): 427 s on 32 vCPUs (AMD EPYC).", "rev-vdW-DF2 relaxation of a crystal and its cell in VASP (148 atoms): 991 s on 16 vCPUs (AMD EPYC).", "rev-vdW-DF2 force constants of a crystal by finite differences in VASP, 16 runs (296 atoms): 2,070 to 6,720 s each on 32 vCPUs (AMD EPYC, Intel Xeon).", "phonons and free energies from the force constants, in Phonopy (148 atoms): 7 s on 4 vCPUs (AMD EPYC).", "single points on a crystal, up to r²SCAN+rVV10, in VASP (148 atoms): 663 s on 16 vCPUs (AMD EPYC).", "single points on a crystal, up to PBE0, in VASP (148 atoms): 3,074 s on 16 vCPUs (Intel Xeon).", "rev-vdW-DF2 single point on a molecule in its crystal's shape, in VASP (74 atoms): 223 s on 32 vCPUs (Intel Xeon).", "a search of a molecule's shapes, with the learned potential OrbMol-v2, 4 runs (37 to 74 atoms): 52 to 368 s each on 8 vCPUs (AMD EPYC, Intel Xeon).", "rev-vdW-DF2 relaxation of a molecule in VASP, 2 runs (74 atoms): 1,360 to 2,092 s each on 32 vCPUs (AMD EPYC).", "rev-vdW-DF2 force constants of a molecule by finite differences in VASP, 9 runs (74 atoms): 2,057 to 3,124 s each on 32 vCPUs (AMD EPYC, Intel Xeon).", "single points on a molecule, up to r²SCAN+rVV10, in VASP (74 atoms): 1,137 s on 32 vCPUs (AMD EPYC).", "single points on a molecule, up to PBE0, in VASP (74 atoms): 1,331 s on 32 vCPUs (AMD EPYC).", "r²SCAN single point on a molecule, to choose its spin, in VASP (37 atoms): 54 s on 16 vCPUs (AMD EPYC).", "rev-vdW-DF2 relaxation of a molecule in VASP, 2 runs (37 atoms): 761 to 830 s each on 16 vCPUs (Intel Xeon).", "rev-vdW-DF2 force constants of a molecule by finite differences in VASP, 2 runs (37 atoms): 1,481 to 2,088 s each on 16 vCPUs (AMD EPYC, Intel Xeon).", "single points on a molecule, up to r²SCAN+rVV10, in VASP (37 atoms): 990 s on 16 vCPUs (AMD EPYC).", "single points on a molecule, up to PBE0, in VASP (37 atoms): 436 s on 16 vCPUs (AMD EPYC)."]}